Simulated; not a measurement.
{"step": "CH2NH* → CH2N* + H*", "face": "ε-TaN(10-11)", "about": "Part of a network of reactions for the thermal atomic layer deposition of TaN on itself. The slab was cut from the crystal at rev-vdW-DF2's lattice (a = 5.210, c = 2.913 Å), and is 9.2 Å thick, with its lowest 58% of atoms held and N outermost. In rev-vdW-DF2 it had the lowest surface energy of 12 endings with the film's own formula, of 4 low-index faces that aren't polar, each in its smallest cell. In rev-vdW-DF2's tests of this slab with Cl, CO and an adatom, a finer k-mesh than the energies' moved an energy of adsorption by up to 0.02 eV (0.7%), a wider cell (where the site was the same) by 0.006 eV (0.3%), and more held layers by 0.03 eV (1.1%), where the percentages are of those energies' mean size. Vibrations are taken on a rigid slab, so by the reduced mass the stretch of a bond to one of its N, other than H's, can be a quarter or more too low. The film is taken to be this form of the crystal, though it may grow in another, or be amorphous.", "method": "Plane-wave PAW DFT in our DFT code. rev-vdW-DF2 made the structures and vibrations, from starts that learned potentials proposed, and r²SCAN+rVV10, optB88-vdW and RPBE are single points on those structures. optB88-vdW is close kin to rev-vdW-DF2, so their agreement shows little, and RPBE has no dispersion, so it binds large fragments too weakly. A star marks what is adsorbed. Each fragment is alone in its cell on a clean face, where a film that grows is crowded and rough. Energies are electronic, with no zero-point energy unless they say so. The slab is Ta48N48, with its lowest 56 atoms held, in a cell of 1.12 nm² by 25 Å, with a dipole correction. Its k-mesh is 2×2 shifted for structures and 3×3 shifted for energies, which are extrapolated from a Gaussian smearing of 0.2 eV. Each energy had a search for lower electronic states. rev-vdW-DF2's also tested for a magnet, and the other methods have spin only where it found one. Wavenumbers are with the slab held still, so by the reduced mass the stretch of a bond to one of its atoms is too low, by up to about half where that atom is much the lighter. Reactants and products are each at their lowest found, and apart, from runs that aren't among those timed here. Free molecules and solids were relaxed in rev-vdW-DF2 too, in cells and meshes of their own, and each method has one cutoff for them and the slab. Atoms count as bonded within 1.22 times the sum of their covalent radii plus 0.1 Å, and hollows of different stacking aren't told apart.", "search": "The learned potential PET-MAD began 18 scans and 40 guesses with the bonds half made, and refined the lowest, which it also tried at 24 other places. Another learned potential climbed from 32 copies of the lowest tops. DFT tried 4 of the lowest paths, and a lower one may exist. Moves between sites and conformers are taken to be faster than the step. One calculator jumped between all these structures, which is the likely cause of any warning on its trajectory's energy.", "known_errors": ["Against 15 barriers of small molecules on Ru, Rh, Ir and NiAl, derived from measurements (three are those of functionals that match molecular beams, one of them RPBE), the mean absolute error was 0.41 eV (46% of the mean size) in rev-vdW-DF2, 0.50 (55%) in r²SCAN+rVV10, 0.35 (39%) in optB88-vdW and 0.16 (18%) in RPBE. On average rev-vdW-DF2 put the 7 from the gas 0.56 eV (77%) too low, the 5 splittings on the surface 0.29 eV (31%) too low and the 3 recombinations 0.28 eV (22%) too high. In rev-vdW-DF2, 29 differences between them of over 0.2 eV (0.87 on average) were 58% off, and 86% had the right sign. So rev-vdW-DF2 missed our pass mark (0.2 eV and 25%, with differences under 50% off and 85% right in sign). RPBE met it. Trends between faces are barely tested. No measured case had a halogen, a precursor or a large ligand, or was on Mo or a silicide.", "A random 162 steps were searched again on PET-MAD alone, about three times as hard and from another seed. In rev-vdW-DF2 its top was over 0.1 eV lower (about 14% of a typical barrier) in 24, and that much higher in 11. Only 10 of the lower ones were converged saddles that lead to the products, and those were at most 0.5 eV lower.", "As a test of the program alone, VASP made r²SCAN+rVV10 single points on the same structures for 1099 steps of smaller fragments without spin. Its barriers differed from our DFT code's by a mean 0.004 eV (0.6% of their mean size), and by at most 0.03."], "outcome": "The top is a saddle that was converged on DFT's forces, with a negative curvature along its mode. DFT relaxations from its two sides gave the structures before and after it. Those could stop at 0.05 eV/Å, so either may be a shelf and no true minimum.", "top_above_the_reactants_eV": {"rev-vdW-DF2": 1.5, "r²SCAN+rVV10": 1.59, "optB88-vdW": 1.55, "RPBE": 1.5, "range": "0.09 eV, 6% of their mean size (0.09 eV without RPBE)"}, "top_above_the_free_molecule_eV": {"rev-vdW-DF2": -1.83, "r²SCAN+rVV10": -2.07, "optB88-vdW": -1.77, "RPBE": -0.95, "range": "1.12 eV, 68% of their mean size (0.30 eV without RPBE)", "signs": "agree"}, "reaction_energy_eV": {"rev-vdW-DF2": -0.37, "r²SCAN+rVV10": -0.4, "optB88-vdW": -0.36, "RPBE": -0.18, "range": "0.22 eV, 67% of their mean size (0.04 eV without RPBE)", "signs": "agree"}, "rates": {"about": "By transition-state theory, at kT/h over the highest in free energy of the top and the two sides, with no tunnelling, diffusion or count of equivalent paths. Where two fragments meet, a constant is per site, and is to be multiplied by both coverages. The adsorbate's atoms vibrate harmonically on a rigid slab, with imaginary modes and those under 50 cm⁻¹ raised to that, which understates the entropy of what is loosely bound.", "°C": [200, 300, 400], "forward": {"rev-vdW-DF2_zero_point_change_to_the_top_eV": -0.18, "rev-vdW-DF2_prefactor_over_the_top_at_300_°C_per_s": "1.0e+13", "log10_rate_constant_per_s": {"rev-vdW-DF2": [-1.1, 1.4, 3.2], "r²SCAN+rVV10": [-2.1, 0.6, 2.5], "optB88-vdW": [-1.6, 1.0, 2.8], "RPBE": [-1.1, 1.4, 3.2], "range": [1.0, 0.8, 0.7], "range_without_RPBE": [1.0, 0.8, 0.7]}}, "backward": {"rev-vdW-DF2_zero_point_change_to_the_top_eV": -0.05, "rev-vdW-DF2_prefactor_over_the_top_at_300_°C_per_s": "1.6e+13", "log10_rate_constant_per_s": {"rev-vdW-DF2": [-6.3, -2.8, -0.4], "r²SCAN+rVV10": [-7.6, -3.9, -1.3], "optB88-vdW": [-6.6, -3.1, -0.6], "RPBE": [-4.3, -1.2, 1.0], "range": [3.3, 2.7, 2.3], "range_without_RPBE": [1.3, 1.1, 0.9]}}, "from_the_gas": {"about": "Of an ideal gas that is trapped at every collision, and then either leaves or takes this step, on 15 sites a nm².", "collisions_per_site_and_s_at_10_Pa": [15000.0, 14000.0, 13000.0], "log10_chance_per_collision": {"rev-vdW-DF2": [0.0, 0.0, 0.0], "r²SCAN+rVV10": [0.0, 0.0, 0.0], "optB88-vdW": [0.0, 0.0, 0.0], "RPBE": [0.0, 0.0, 0.0], "range": [0.0, 0.0, 0.0], "range_without_RPBE": [0.0, 0.0, 0.0]}}}, "in_rev-vdW-DF2": {"apart": {"CH2NH*": "C to 2 Ta; N to 2 Ta", "CH2N*": "C to 2 Ta; H to 1 Ta; N to 3 Ta", "H*": "H to 2 Ta"}, "along_the_path": {"before": {"eV_against_the_top_on_the_structures_mesh": -1.5, "parting_N4–H5_Å": 1.02, "bonded": "C to 2 Ta; N to 2 Ta"}, "top": {"eV_against_the_top_on_the_structures_mesh": 0.0, "parting_N4–H5_Å": 1.37, "bonded": "C to 2 Ta; N to 2 Ta; H to 1 N and 1 Ta"}, "after": {"eV_against_the_top_on_the_structures_mesh": -0.66, "parting_N4–H5_Å": 2.53, "bonded": "C to 2 Ta; N to 2 Ta; H to 1 N"}}, "at_the_top": {"bonds_to_the_slab_Å": {"C1–Ta(s)": [2.27, 2.72], "N4–Ta(s)": [2.06, 2.26], "H5–N(s)": [1.31], "H5–Ta(s)": [2.2]}, "own_bonds_Å": {"C1–H2": 1.1, "C1–H3": 1.1, "C1–N4": 1.44}, "bader_charge_e": -0.82, "bader_charges_e": {"C1": -0.09, "H2": 0.03, "H3": 0.01, "N4": -1.26, "H5": 0.48}, "work_function_eV": {"clean": 4.28, "with_it": 4.26}, "d_band_centre_of_the_bonded_atoms_when_clean_eV": 0.94, "largest_move_of_a_slab_atom_Å": 0.21, "wavenumbers_cm-1": "1578i 229 261 306 416 567 570 921 1037 1055 1097 1358 1394 2909 2967", "structure_Å": "C1 0.00 0.00 1.05; H2 0.49 0.47 1.92; H3 0.16 -1.09 1.10; N4 -1.33 0.46 0.75; H5 -2.69 0.48 0.83; Ta(s) 1.21 -0.87 -1.22; Ta(s) -0.19 1.67 -0.48; Ta(s) -2.24 -0.85 -0.86; N(s) -3.77 0.23 0.12"}}, "notes": ["No barrier was sought between the gas and its adsorbed state."], "run_times": ["a search for a fragment's poses with the learned potential PET-MAD (101 atoms): 188 s on 16 vCPUs (AMD EPYC).", "a search for a step's saddles with the learned potential PET-MAD (101 atoms): 653 s on 16 vCPUs (AMD EPYC).", "rev-vdW-DF2 search for a saddle and its ends in our DFT code, with the learned potential PET-MAD choosing the steps, 2 runs (101 atoms): 752 to 1,003 s each on 16 vCPUs (AMD EPYC).", "rev-vdW-DF2 relaxation of a slab in our DFT code (96 atoms): 72 s on 16 vCPUs (AMD EPYC).", "rev-vdW-DF2 single point on a slab in our DFT code, with a search for lower electronic states, 3 runs (96 to 101 atoms): 51 to 1,028 s each on 16 vCPUs (Intel Xeon).", "r²SCAN+rVV10 single point on a slab in our DFT code, with a search for lower electronic states, 2 runs (96 to 101 atoms): 278 to 514 s each on 16 vCPUs (AMD EPYC, Intel Xeon).", "optB88-vdW single point on a slab in our DFT code, with a search for lower electronic states, 2 runs (96 to 101 atoms): 78 to 124 s each on 16 vCPUs (AMD EPYC).", "RPBE single point on a slab in our DFT code, with a search for lower electronic states, 2 runs (96 to 101 atoms): 93 to 153 s each on 16 vCPUs (AMD EPYC, Intel Xeon).", "searches for saddles and their ends with a learned potential, and not DFT (101 atoms): 11 s on one shared H100.", "rev-vdW-DF2 force constants of an adsorbate by finite differences in our DFT code (101 atoms): 2,498 s on 16 vCPUs (Intel Xeon)."]}